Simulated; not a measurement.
{"formula": "CuWO4", "space_group": "P-1", "property": "a magnetic insulator's quasiparticle gap, and each spin's band edges", "method": {"name": "spin-polarised G₀W₀, starting from the crystal as relaxed in r²SCAN", "program": "VASP 6.6.1; our DFT code", "settings": {"start": "r²SCAN"}, "as_run": ["G₀W₀ from r²SCAN, by VASP, on its structure and magnetic order from r²SCAN, with the screening's full dependence on frequency and without spin–orbit coupling or phonons.", "The shifts are those of like states in self-consistent r²SCAN+U, at the edges' k-points and others near them in energy. That run has a U of 4 eV, starts from the collinear filling of the d orbitals, and tries no other."], "by_quantity": ["band gap, least direct gap: G₀W₀ from r²SCAN", "band gap: G₀W₀ from r²SCAN with spin–orbit coupling"], "spin_orbit_shift_from": {"band gap": "r²SCAN+U"}, "in_general": "One step of many-body perturbation theory corrects each spin's band edges, in the ground state's magnetic order. Multiplets and phonons are left out, as is spin–orbit coupling unless named. Against 15 magnets' measured, mostly optical gaps, G₀W₀ from r²SCAN missed by 0.35 eV on average. From HSE06 it was near for Mn²⁺, and otherwise 0.8–1.8 eV too wide. In one more, nearly gapless in r²SCAN, both were far too narrow. VASP calculates every self-energy. Our own scripts extrapolate its results in mesh and basis, carry the basis's effect from state to state by a fit, interpolate between k-points, and add spin–orbit shifts from r²SCAN+U, or else PBEsol+U.", "caveats": ["In tests on several magnets, a second GW code with other pseudopotentials gave gaps up to 0.6 eV wider or narrower, which the stated numerical error doesn't cover."]}, "caution": "Some of these results are doubtful; see the notes after them.", "structure": {"cell": {"a": 4.72, "b": 4.874, "c": 5.874, "alpha": 87.78, "beta": 82.03, "gamma": 86.96}, "sites": [["Cu", "2i", 0.0065, 0.2476, 0.3447], ["W", "2i", 0.4779, 0.2551, 0.8279], ["O", "2i", 0.2348, 0.9036, 0.3806], ["O", "2i", 0.2491, 0.4297, 0.649], ["O", "2i", 0.2832, 0.9485, 0.911], ["O", "2i", 0.2858, 0.4289, 0.1206]], "relaxed_in": "r²SCAN", "starting_structure": "a measured one from the Crystallography Open Database"}, "values": {"band_gap_by_G₀W₀_from_r²SCAN_in_eV": 2.57, "least_direct_gap_within_one_spin_by_G₀W₀_from_r²SCAN_in_eV": 2.61, "splitting_of_the_conduction_edge_between_the_spins_by_G₀W₀_from_r²SCAN_in_eV": 0, "splitting_of_the_valence_edge_between_the_spins_by_G₀W₀_from_r²SCAN_in_eV": 0, "edges_in_opposite_spins_by_G₀W₀_from_r²SCAN": false, "band_gap_of_the_r²SCAN_run_from_which_G₀W₀_starts_in_eV": 1.3, "margin_from_the_conduction_edge_up_to_the_lowest_empty_d_level_by_G₀W₀_from_r²SCAN_in_eV": 0, "band_gap_by_G₀W₀_from_r²SCAN_with_spin–orbit_coupling_in_eV": 2.55, "splitting_of_the_conduction_edge_between_the_spins_by_G₀W₀_from_r²SCAN_with_spin–orbit_coupling_in_eV": 0, "margin_from_the_conduction_edge_up_to_the_lowest_empty_d_level_by_G₀W₀_from_r²SCAN_with_spin–orbit_coupling_in_eV": 0}, "notes_on_the_results": {"notes": ["G₀W₀ from r²SCAN, by VASP, on its structure and magnetic order from r²SCAN, with the screening's full dependence on frequency and without spin–orbit coupling or phonons.", "Band gap by G₀W₀: 2.57 eV, indirect. The least direct gap is 2.61 eV. That is in the zone of the magnetic cell, which is twice as large as the crystal's primitive cell and folds its bands. Other k-points, in another valley or along a flat band, lie so near an edge in energy that whether the gap is direct is too close to tell.", "By their charge within the atoms' spheres, at the nearest k-points that were calculated, the states at the top are 55% Cu d and 32% O p, and those at the bottom 55% Cu d, 20% O p and 14% W d. In these runs r²SCAN's own gap is 1.30 eV. The electrons' permittivity ε∞, in the RPA on r²SCAN's orbitals, is 5.9 on the finest mesh. The quasiparticles' weights Z are 0.67 at the top and 0.67 at the bottom.", "Convergence: meshes of 8 and 12 k-points, with the screening and the empty bands cut off at 100 eV, put the two edge states 3.02 eV apart. Extrapolating the mesh changes that by +0.03 eV, and extrapolating the basis by −0.48 eV. These steps are numerical, and only their sum is G₀W₀'s gap. The basis's effect was found on a coarse mesh, with cutoffs of up to 320 eV, and carried to these states by a fit on their orbitals. The gap's numerical error is about ±0.10 eV, mostly from the basis.", "With spin–orbit coupling and the spins along c, the gap is 2.55 eV. The shifts are those of like states in self-consistent r²SCAN+U, at the edges' k-points and others near them in energy. That run has a U of 4 eV, starts from the collinear filling of the d orbitals, and tries no other."], "on_the_method": {"caveats": ["Its least direct gap is in the zone of its magnetic cell, which is larger than the crystal's primitive cell and folds its bands, so an indirect gap can appear direct.", "The gap's numerical error is about ±0.10 eV, mostly from the basis."], "uncertainty_of_the_calculation": {"band gap": "0.1 eV"}}}, "run_times": {"this_calculation": ["Our DFT code, r²SCAN single point with band energies (24 atoms, 160 k-points, bands at 5 k-points, spin-polarised): 20 s on 16 vCPUs (AMD EPYC)."]}}